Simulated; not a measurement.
{"formula": "Ba3SrRu2O9", "space_group": "C2/c", "property": "Bader charges", "method": {"name": "r²SCAN, with Bader's analysis of the density", "program": "our DFT code", "known_error": "In our tests on over 100 crystals, our DFT code's and VASP's mean charges of an element differed by 0.01 e in the median, and by about 0.3 e at most, in perchlorates, where our DFT code's match a calculation with all the electrons."}, "notes": ["A Bader charge is not an oxidation state: in a salt it's usually smaller, and in an alloy it also counts how the atoms share the space.", "Our own script averages the atoms' charges, and gives any maximum of the density on a bond between two like atoms of a non-metal or metalloid to those atoms.", "The remaining notes are on the crystal's structure and ground state.", "r²SCAN can choose the wrong magnetic order, or give one to a crystal that really has none."], "caution": "The crystal's structure or ground state is in some doubt; see the notes after the results.", "structure": {"cell": {"a": 6, "b": 10.322, "c": 15.071, "beta": 92.1}, "sites": [["Ba", "4e", 0, 0.0072, 0.25], ["Ba", "8f", 0.01, 0.3345, 0.6025], ["Sr", "4a", 0, 0, 0], ["Ru", "8f", 0.0225, 0.3334, 0.1607], ["O", "4e", 0, 0.485, 0.25], ["O", "8f", 0.0492, 0.1759, 0.0995], ["O", "8f", 0.1784, 0.4058, 0.4241], ["O", "8f", 0.2219, 0.2613, 0.2638], ["O", "8f", 0.2249, 0.0935, 0.8908]], "relaxed_in": "r²SCAN", "starting_structure": "a calculated one from the Materials Project"}, "values": {"mean_charges_e": {"Ba": 1.62, "Sr": 1.58, "Ru": 2.06, "O": -1.17}, "mean_basin_volumes_Å3": {"Ba": 24.0, "Sr": 15.2, "Ru": 9.8, "O": 14.1}}, "ground_state": {"method": "r²SCAN", "program": "our DFT code", "energy_above_hull_meV_per_atom": 0, "magnetic_order": "antiferromagnetic"}, "notes_on_the_results": {"notes": ["The remaining notes are on the crystal's structure and ground state.", "Without a U, the gap in r²SCAN of a compound with moments on an open d shell can be several times too narrow.", "The ground state leaves out spin–orbit coupling, which is strong on Ru, and can change or remove the moments, and with them the order and any gap."]}, "run_times": {"this_property": ["Our DFT code, r²SCAN single point with Bader charges (30 atoms, 96 k-points, spin-polarised): 82 s on 16 vCPUs (AMD EPYC)."]}}